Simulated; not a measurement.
{"formula": "In3AsP2", "space_group": "Cc", "property": "effective masses", "method": {"name": "r²SCAN+rVV10 without spin–orbit coupling or phonons, as the bare bands' conductivity masses, averaged over each edge's carriers at 300 K", "program": "The DFT code and BoltzTraP2 26.3.1", "known_error": "In our tests against HSE06 with spin–orbit coupling, r²SCAN's mean masses were 8% off for the electrons of 12 semiconductors and 13% off for the holes of nine, which were mostly too light."}, "notes": ["A carrier's mass is the harmonic mean over directions.", "The distance to the next band is the least at one k-point, among the states within 0.1 eV of the edge.", "Spin–orbit coupling on its heavy atoms can change the masses markedly."], "caution": "The crystal's structure or ground state is in some doubt; see the notes after the results.", "values": {"electron_mass_mₑ": 0.062, "electron_masses_by_direction_mₑ": {"at 25° from c": 0.062, "at 25° from the normal to the bc plane": 0.062, "along b": 0.062}, "electron_density_of_states_mass_mₑ": 0.057, "effective_density_of_conduction_states_at_300_K_per_cm3": 3.4e+17, "conduction_bottom_at": "Γ", "distance_to_the_next_conduction_band_eV": 0.79, "hole_mass_mₑ": 0.47, "hole_masses_by_direction_mₑ": {"at 7° from the normal to the ab plane": 0.4, "at 7° from a": 0.5, "along b": 0.53}, "hole_density_of_states_mass_mₑ": 1.2, "effective_density_of_valence_states_at_300_K_per_cm3": 3.3e+19, "valence_top_at": "Γ", "distance_to_the_next_valence_band_eV": 0.0}, "structure": {"cell": {"a": 7.286, "b": 12.624, "c": 7.284, "beta": 109.45}, "sites": [["In", "4a", 0, 0.083, 0], ["In", "4a", 0.0097, 0.2459, 0.5008], ["In", "4a", 0.0118, 0.4124, 0.0086], ["As", "4a", 0.3821, 0.0842, 0.1275], ["P", "4a", 0.3819, 0.2517, 0.6285], ["P", "4a", 0.3825, 0.417, 0.1282]], "relaxed_in": "r²SCAN+rVV10", "starting_structure": "a calculated one from the Alexandria database"}, "ground_state": {"method": "r²SCAN+rVV10", "program": "dft", "energy_above_hull_meV_per_atom": 2, "magnetic_order": "none"}, "notes_on_the_results": {"notes": ["The remaining notes are on the crystal's structure and ground state.", "At its size, the gap in r²SCAN+rVV10 is typically 20 to 40% too narrow, by our tests, and can be under half the real one."]}, "run_times": {"this_property": ["r²SCAN+rVV10 single point with band energies, 6 runs (12 atoms, 80 k-points): from 15 s (bands at 63 k-points) to 32 s (bands at 320 k-points) on 16 vCPUs (AMD EPYC), summing to 2.1 min.", "BoltzTraP2, band interpolation and Boltzmann transport (12 atoms, 4 bands, 703 irreducible k-points): 21 s on 4 vCPUs (AMD EPYC).", "Together these used 35 vCPU-minutes."]}}